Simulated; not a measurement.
{"step": "H2* → 2 H*", "covered_by": "cymene*, 2 in the cell, or 1.2 a nm²", "abbreviations": {"cymene": "p-cymene, C10H14"}, "face": "Ru(10-15)", "about": "Part of a network of reactions for the thermal atomic layer deposition of Ru on itself. The slab was cut from the crystal at rev-vdW-DF2's lattice (a = 2.711, c = 4.276 Å), and is 7.2 Å thick, with its lowest 50% of atoms held. It has narrow (0001) terraces, between steps of both close-packed sorts. In rev-vdW-DF2's tests of this slab with Cl, CO and an adatom, a finer k-mesh than the energies' moved an energy of adsorption by up to 0.01 eV (0.6%), a wider cell (where the site was the same) by 0.01 eV (0.6%), and more held layers by 0.13 eV (7.0%), where the percentages are of those energies' mean size.", "method": "Plane-wave PAW DFT in our DFT code. rev-vdW-DF2 made the structures and vibrations, from starts that learned potentials proposed, and r²SCAN+rVV10, optB88-vdW and RPBE are single points on those structures. optB88-vdW is close kin to rev-vdW-DF2, so their agreement shows little. RPBE has no dispersion, so it binds large fragments too weakly, to the slab and to each other. A star marks what is adsorbed. Energies are electronic, with no zero-point energy unless they say so. PET-MAD ran with D3 dispersion. The slab is Ru100, with its lowest 50 atoms held, in a cell of 1.69 nm² by 25 Å, with a dipole correction. Its k-mesh is 2×2 shifted for structures and 2×2 shifted for energies, which are extrapolated from a Gaussian smearing of 0.2 eV. Each energy had a search for lower electronic states. rev-vdW-DF2's also tested for a magnet, and the other methods have spin only where it found one. In a bond or a structure the slab's atoms are marked (s) and the layer's (l), and z is from the slab's highest atom under the layer alone. Atoms count as bonded within 1.22 times the sum of their covalent radii plus 0.1 Å, and hollows of different stacking aren't told apart. Wavenumbers are with the slab held still, so by the reduced mass the stretch of a bond to one of its atoms is too low, by up to about half where that atom is much the lighter. The layer is held still too, so the stretch of a heavy atom's bond to one of its light atoms can be several times too low. The layer's copies are spectators, and whatever the equation names is added to them. Every structure has that same count, which stay whole on the slab but are arranged anew, and its energy is taken against the layer alone, as its own search arranged it, which needn't be the lowest way. What is added can squeeze the spectators into the rest of a small cell, which can cost more than on a wide face at this coverage. Only a metal atom that is added, bare or in a complex, may bond to spectators, and not if one of its ligands is their like. Any other bond to one counts as another species, and so as another step. Whether such a layer would form, or last at a process's temperature, isn't tested here. Each reactant and product is at its lowest found, in a cell of its own with the whole layer. But H2* was sought by landing the free molecule, so a lower form may lie behind a barrier. A path may pass through such a form, and the values still count from the given one.", "the_layer_alone_in_rev-vdW-DF2": {"copies_by_their_bonds": {"C to 1 Ru (×4)": 1, "C to 1 Ru (×6)": 1}}, "search": "The learned potential PET-MAD began 18 scans and 40 guesses with the bonds half made, tried tops in 64 further arrangements of the spectators, and refined the lowest. Another search began from a low pose of H2* that DFT had relaxed. DFT tried only the lowest few paths, and a lower one may exist. Moves between sites, of the spectators too, are taken to be faster than the step.", "known_errors": ["Against 15 barriers of small molecules on Ru, Rh, Ir and NiAl, derived from measurements (three are those of functionals that match molecular beams, one of them RPBE), the mean absolute error was 0.41 eV (46% of the mean size) in rev-vdW-DF2, 0.50 (55%) in r²SCAN+rVV10, 0.35 (39%) in optB88-vdW and 0.16 (18%) in RPBE. On average rev-vdW-DF2 put the 7 from the gas 0.56 eV (77%) too low, the 5 splittings on the surface 0.29 eV (31%) too low and the 3 recombinations 0.28 eV (22%) too high. In rev-vdW-DF2, 29 differences between them of over 0.2 eV (0.87 on average) were 58% off, and 86% had the right sign. So rev-vdW-DF2 missed our pass mark (0.2 eV and 25%, with differences under 50% off and 85% right in sign). RPBE met it. Trends between faces are barely tested. No measured case had a halogen, a precursor or a large ligand, or was on Mo or a silicide.", "That check is of clean faces. Among spectators only two values were checked, water's binding among O on Ru and CO's barrier to burning among O on Rh (with 0.44 of a layer, against the measured 0.5), and the mean absolute error was 0.18 eV (20% of the mean size) in rev-vdW-DF2, 0.33 (37%) in r²SCAN+rVV10, 0.18 (21%) in optB88-vdW and 0.27 (30%) in RPBE. These are too few for a pass.", "A lower arrangement may exist. A fragment that is no step's reactant has seldom had such a start.", "Of 161 random states and tops on covered faces, a search twice as long from another seed found one lower by over 0.1 eV for 29 (18%), by 1.12 eV at most, and only a higher one for 25. It found one for 1 of the 2 that had none.", "In 14 random cases with no spin in the narrower cells, VASP's r²SCAN+rVV10 gave the saddles' heights over their two ends within 0.008 eV of this program's on average (1.0% of their mean size), and 0.04 eV at worst."], "outcome": "The top is a saddle that was converged on DFT's forces, with a negative curvature along its mode. DFT relaxations from its two sides gave the structures before and after it. Those could stop at 0.05 eV/Å, so either may be a shelf and no true minimum.", "top_above_the_reactants_eV": {"covered": {"rev-vdW-DF2": 0.01, "r²SCAN+rVV10": -0.01, "optB88-vdW": 0.01, "RPBE": 0.03, "range": "0.04 eV, of values near zero (0.02 eV without RPBE)"}}, "top_above_the_free_molecule_eV": {"clean": {"rev-vdW-DF2": -0.5, "r²SCAN+rVV10": -0.69, "optB88-vdW": -0.42, "RPBE": -0.28}}, "top_above_the_products_eV": {"clean": {"rev-vdW-DF2": 0.78, "r²SCAN+rVV10": 0.82, "optB88-vdW": 0.79, "RPBE": 0.77}}, "entrance": "PET-MAD pressed the molecule through the layer onto the slab and lifted it off in several ways, and DFT relaxed only the highest point of the lowest one or two, with the height of its centre held and springs that keep its bonds from stretching far, which can raise it. A point whose layer then moved by over 0.8 Å is passed over, so the easiest way in may be lower. It lay 6.5 Å from the slab, and at -0.01 eV against the free molecule in rev-vdW-DF2. So no clear barrier over the gas was seen, but the potential may hide one further in. The layer moved by up to 0.7 Å in that relaxation, so a point further in may lie higher.", "rates": {"about": "By transition-state theory, at kT/h over the highest in free energy of the top and the two sides, with no tunnelling, diffusion or count of equivalent paths. Where two fragments meet, a constant is per site, and is to be multiplied by both coverages. The adsorbate's atoms vibrate harmonically on a rigid slab, with imaginary modes and those under 50 cm⁻¹ raised to that, which understates the entropy of what is loosely bound. They leave out the layer's own vibrations and the entropy of its arrangements.", "°C": [200, 300, 400], "forward": {"rev-vdW-DF2_zero_point_change_to_the_top_eV": -0.05, "rev-vdW-DF2_prefactor_over_the_top_at_300_°C_per_s": "8.3e+12", "log10_rate_constant_per_s": {"rev-vdW-DF2": [13.0, 13.1, 13.1], "r²SCAN+rVV10": [13.0, 13.1, 13.1], "optB88-vdW": [13.0, 13.1, 13.1], "RPBE": [13.0, 13.1, 13.1], "range": [0.0, 0.0, 0.0], "range_without_RPBE": [0.0, 0.0, 0.0]}}, "from_the_gas": {"about": "Of an ideal gas that is trapped at every collision, and then either leaves or takes this step, on 15 sites a nm². It assumes a free way to where the path begins, which may be a ready hole in the layer, so the real chance may be orders of magnitude lower.", "collisions_per_site_and_s_at_10_Pa": [57000.0, 52000.0, 48000.0], "log10_chance_per_collision_if_the_way_in_is_free": {"rev-vdW-DF2": [0.0, 0.0, 0.0], "r²SCAN+rVV10": [0.0, 0.0, 0.0], "optB88-vdW": [0.0, 0.0, 0.0], "RPBE": [0.0, 0.0, 0.0], "range": [0.0, 0.0, 0.0], "range_without_RPBE": [0.0, 0.0, 0.0]}}}, "in_rev-vdW-DF2": {"apart": {"H2*": "H to 1 Ru (×2)", "H*": "H to 3 Ru"}, "along_the_path": {"before": {"eV_against_the_top_on_the_structures_mesh": -0.01, "parting_H1–H2_Å": 0.95, "bonded": "H to 1 Ru (×2)"}, "top": {"eV_against_the_top_on_the_structures_mesh": 0.0, "parting_H1–H2_Å": 1.11, "bonded": "H to 1 Ru (×2)"}, "after": {"eV_against_the_top_on_the_structures_mesh": -0.65, "parting_H1–H2_Å": 2.76, "bonded": "H to 3 Ru; H to 2 Ru"}}, "at_the_top": {"bonds_to_the_slab_Å": {"H1–Ru(s)": [1.67], "H2–Ru(s)": [1.67]}, "bader_charge_e": -0.17, "bader_charges_e": {"H1": -0.07, "H2": -0.1}, "work_function_eV": {"the_layer_alone": 3.73, "with_it": 3.53}, "wavenumbers_cm-1": "606i 218 279 319 1854 1868", "to_the_nearest_spectators_Å": ["H2–H(l) 2.23", "H2–H(l) 2.65"], "structure_Å": "H1 0.00 0.00 1.30; H2 -1.01 -0.44 1.44; Ru(s) -0.67 -0.33 -0.19; H(l) -2.73 -1.84 1.55; H(l) -1.95 1.41 3.10"}}, "notes": ["Some of the clean face's values are from a cell of another width."], "doubts": ["Some of these results are doubtful; see the notes after them."], "notes_on_the_results": {"doubts": ["In rev-vdW-DF2 3 of 5 starts of H2* didn't stay as they were. The lowest of those became 2 H*, 0.82 eV below the given state, which may be short-lived.", "On PET-MAD 23 of 56 starts of H2* broke up, so it may split where it reaches the slab, as most of those starts put it in a ready hole in the layer. Its state is only the lowest that stayed whole."]}, "run_times": ["a search for a fragment's layers with the learned potential PET-MAD (220 atoms): 4,286 s on 16 vCPUs (AMD EPYC).", "anneals by molecular dynamics, and relaxations with a learned potential, and not DFT (148 atoms): 71 s on one shared H100.", "relaxations with a learned potential, and not DFT (148 atoms): 2 s on one shared H100.", "rev-vdW-DF2 relaxation of a slab in our DFT code, 4 runs (148 atoms): 780 to 1,202 s each on 16 vCPUs (AMD EPYC, Intel Xeon).", "rev-vdW-DF2 single point on a slab in our DFT code, with a search for lower electronic states, 3 runs (148 to 150 atoms): 79 to 3,484 s each on 16 vCPUs (AMD EPYC, Intel Xeon).", "a search for a fragment's poses with the learned potential PET-MAD (102 atoms): 306 s on 16 vCPUs (AMD EPYC).", "a search for a step's saddles with the learned potential PET-MAD, 3 runs (102 to 150 atoms): 1,386 to 2,876 s each on 16 vCPUs (AMD EPYC, Intel Xeon).", "a search for a fragment's poses among spectators with the learned potential PET-MAD (150 atoms): 1,604 s on 16 vCPUs (Intel Xeon).", "rev-vdW-DF2 search for a saddle and its ends in our DFT code, with the learned potential PET-MAD choosing the steps, 2 runs (150 atoms): 9,362 to 9,416 s each on 16 vCPUs (AMD EPYC, Intel Xeon).", "r²SCAN+rVV10 single point on a slab in our DFT code, with a search for lower electronic states, 2 runs (148 to 150 atoms): 308 to 879 s each on 16 vCPUs (AMD EPYC, Intel Xeon).", "optB88-vdW single point on a slab in our DFT code, with a search for lower electronic states, 2 runs (148 to 150 atoms): 98 to 106 s each on 16 vCPUs (AMD EPYC, Intel Xeon).", "RPBE single point on a slab in our DFT code, with a search for lower electronic states, 2 runs (148 to 150 atoms): 74 to 281 s each on 16 vCPUs (Intel Xeon).", "rev-vdW-DF2 force constants of an adsorbate by finite differences in our DFT code (150 atoms): 1,057 s on 16 vCPUs (Intel Xeon)."]}